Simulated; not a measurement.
{"formula": "NH4CoPO4·H2O", "space_group": "Pmn2_1", "property": "Bader charges", "method": {"name": "r²SCAN+U+rVV10 (U = 2.3 eV on Co), with Bader's analysis of the density", "program": "our DFT code", "known_error": "In our tests on over 100 crystals, our DFT code's and VASP's mean charges of an element differed by 0.01 e in the median, and by about 0.3 e at most, in perchlorates, where our DFT code's match a calculation with all the electrons."}, "notes": ["Sites are numbered by element in the order of the structure's list, and are given only where an element's atoms differ by 0.05 e or more.", "A Bader charge is not an oxidation state: in a salt it's usually smaller, and in an alloy it also counts how the atoms share the space.", "Our own script averages the atoms' charges, and gives any maximum of the density on a bond between two like atoms of a non-metal or metalloid to those atoms.", "The remaining notes are on the crystal's structure and ground state.", "In our tests on oxides, the gap in r²SCAN with a U missed measured ones by 0.5 eV on average, and was about as often too wide as too narrow.", "r²SCAN+U+rVV10 can choose the wrong magnetic order, or give one to a crystal that really has none."], "structure": {"cell": {"a": 5.592, "b": 8.73, "c": 4.752}, "sites": [["N", "2a", 0, 0.0269, 0], ["H", "2a", 0, 0.9615, 0.1844], ["H", "2a", 0, 0.9555, 0.8238], ["H", "4b", 0.1389, 0.3103, 0.4373], ["H", "4b", 0.1518, 0.0932, 0.9952], ["Co", "2a", 0, 0.4741, 0.8649], ["P", "2a", 0, 0.6929, 0.4379], ["O", "2a", 0, 0.2953, 0.5592], ["O", "2a", 0, 0.6656, 0.123], ["O", "2a", 0, 0.8662, 0.4977], ["O", "4b", 0.2199, 0.6169, 0.5856]], "relaxed_in": "r²SCAN+U+rVV10 (U = 2.3 eV on Co)", "starting_structure": "a measured one from the Crystallography Open Database"}, "values": {"mean_charges_e": {"N": -1.22, "H": 0.55, "Co": 1.46, "P": 3.86, "O": -1.48}, "charges_of_unlike_sites_e": {"H1": 0.53, "H2": 0.53, "H3": 0.63, "H4": 0.49, "O1": -1.25, "O2": -1.55, "O3": -1.54, "O4": -1.53}, "mean_basin_volumes_Å3": {"N": 16.5, "H": 2.2, "Co": 9.3, "P": 2.8, "O": 14.8}}, "ground_state": {"method": "r²SCAN+U+rVV10", "program": "our DFT code", "energy_above_hull_meV_per_atom": 0, "magnetic_order": "antiferromagnetic"}, "run_times": {"this_property": ["Our DFT code, r²SCAN+U+rVV10 single point with Bader charges (28 atoms, 180 k-points, spin-polarised): 34 s on 16 vCPUs (AMD EPYC)."]}}